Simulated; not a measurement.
{"formula": "Ba3MgTaNbO9", "space_group": "P3m1", "property": "Bader charges", "method": {"name": "r²SCAN, with Bader's analysis of the density", "program": "our DFT code", "known_error": "In our tests on over 100 crystals, our DFT code's and VASP's mean charges of an element differed by 0.01 e in the median, and by about 0.3 e at most, in perchlorates, where our DFT code's match a calculation with all the electrons."}, "notes": ["A Bader charge is not an oxidation state: in a salt it's usually smaller, and in an alloy it also counts how the atoms share the space.", "Our own script averages the atoms' charges, and gives any maximum of the density on a bond between two like atoms of a non-metal or metalloid to those atoms.", "The values leave out spin–orbit coupling.", "The remaining notes are on the crystal's structure and ground state.", "In a wide-gap oxide of Ti, V, Nb, Ta, Mo or W, the gap in r²SCAN is typically 0 to 15% below the measured edge of absorption, by our tests."], "values": {"mean_charges_e": {"Ba": 1.59, "Mg": 1.77, "Ta": 2.95, "Nb": 2.81, "O": -1.37}, "mean_basin_volumes_Å3": {"Ba": 21.4, "Mg": 4.7, "Ta": 8.9, "Nb": 8.9, "O": 13.2}}, "structure": {"cell": {"a": 5.783, "c": 7.101}, "sites": [["Ba", "1a", 0, 0, 0], ["Ba", "1b", "1/3", "2/3", 0.3362], ["Ba", "1c", "2/3", "1/3", 0.667], ["Mg", "1a", 0, 0, 0.5028], ["Ta", "1b", "1/3", "2/3", 0.8237], ["Nb", "1c", "2/3", "1/3", 0.1797], ["O", "3d", 0.1718, 0.8282, 0.6748], ["O", "3d", 0.4993, 0.5007, 0.9996], ["O", "3d", 0.8282, 0.1718, 0.3249]], "relaxed_in": "r²SCAN", "starting_structure": "a calculated one from the Materials Project"}, "ground_state": {"method": "r²SCAN", "program": "our DFT code", "energy_above_hull_meV_per_atom": 0, "magnetic_order": "none"}, "run_times": {"this_property": ["Our DFT code, r²SCAN single point with Bader charges (15 atoms, 243 k-points): 22 s on 4 vCPUs (AMD EPYC)."]}}